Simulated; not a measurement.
{"formula": "C2H2KN5O2", "space_group": "P2_1/c", "property": "spin–orbit splittings at the band edges", "method": {"name": "r²SCAN with spin–orbit coupling", "program": "dft", "known_error": "In our tests on 11 semiconductors with no atom heavier than tellurium, r²SCAN's split-off energies were typically 5% under the measured ones (in Carrier and Wei, arXiv:cond-mat/0403409), while its gaps are usually too narrow, and its spin splittings have had only one test against measurement (Sakano et al., arXiv:1205.3005)."}, "notes": ["The bands, and so the gap, were made self-consistent with spin–orbit coupling, with no atom moved.", "The crystal has an inversion, which with time reversal keeps every level twofold, so no band's spins are split.", "Coordinates of k are in the reciprocal axes of the conventional cell.", "The remaining notes are on the crystal's structure and ground state.", "The gap in r²SCAN+rVV10 is typically 20 to 30% too narrow, by our tests."], "values": {"r²SCAN_gap_without_the_coupling_eV": 4.26, "r²SCAN_gap_with_the_coupling_eV": 4.26, "valence_top_at": "near k = (0.5, 0.42, 0)", "conduction_bottom_at": "zone-boundary point k = (0, 0.5, 0)", "valence_spin_splitting_meV": 0, "valence_spin_splitting_coefficient_α_eV_Å": 0, "conduction_spin_splitting_meV": 0, "conduction_spin_splitting_coefficient_α_eV_Å": 0}, "structure": {"cell": {"a": 7.431, "b": 4.899, "c": 16.551, "beta": 108.48}, "sites": [["K", "4e", 0.2436, 0.0874, 0.2487], ["C", "4e", 0.2247, 0.0479, 0.5439], ["C", "4e", 0.394, 0.6808, 0.5777], ["O", "4e", 0.0504, 0.5291, 0.4153], ["O", "4e", 0.1578, 0.5961, 0.3084], ["N", "4e", 0.164, 0.6407, 0.3844], ["N", "4e", 0.2704, 0.0183, 0.6267], ["N", "4e", 0.2996, 0.6864, 0.9266], ["N", "4e", 0.2991, 0.6602, 0.0104], ["N", "4e", 0.3782, 0.7163, 0.1482], ["H", "4e", 0.1418, 0.2114, 0.5062], ["H", "4e", 0.4697, 0.4966, 0.5724]], "relaxed_in": "r²SCAN+rVV10", "starting_structure": "a measured one from the Crystallography Open Database"}, "ground_state": {"method": "r²SCAN+rVV10", "program": "dft", "energy_above_hull_meV_per_atom": 560, "magnetic_order": "none"}, "notes_on_the_results": {"notes": ["Without the coupling, neither edge is a threefold level that lies clear of the other bands, so no split-off energy is given.", "The remaining notes are on the crystal's structure and ground state.", "Its volume ends 6% smaller and its cell's a ends 7% shorter than in the measured structure from which it began."]}, "run_times": {"this_property": ["r²SCAN single point, 2 runs (48 atoms): 10 s (18 k-points) and 15 s (70 k-points) on 16 vCPUs (AMD EPYC).", "r²SCAN single point with band energies, 2 runs (48 atoms, 18 k-points): 18 s (bands at 48 k-points) and 27 s (bands at 53 k-points) on 16 vCPUs (AMD EPYC).", "r²SCAN+SOC single point with band energies (48 atoms, 18 k-points, with a search for the band edges over many further k-points): 38 s on 16 vCPUs (AMD EPYC).", "Together these used 29 vCPU-minutes."]}}